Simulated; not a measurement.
{"formula": "Ba2TeSe5", "space_group": "Cm", "property": "electronic permittivity and Born charges", "method": {"name": "HSE06 perturbation theory, with the ions held, on the structure from r²SCAN+rVV10", "program": "dft", "known_error": "In our tests of HSE06 on 19 crystals without moments, the electronic permittivity was typically 2% from the measured one, and at worst 35% too low."}, "notes": ["The structure's stability wasn't tested in HSE06.", "The values leave out spin–orbit coupling.", "The remaining notes are on the crystal's structure and ground state.", "Without spin–orbit coupling, a narrow gap in r²SCAN+rVV10 of a compound of Sb, Te, Hg or Tl can be too wide as well as too narrow."], "caution": "Some of these results are doubtful; see the notes after them.", "structure": {"cell": {"a": 11.495, "b": 7.514, "c": 7.654, "beta": 131.79}, "sites": [["Ba", "2a", 0, 0, 0], ["Ba", "2a", 0.5001, 0, 0.4848], ["Te", "2a", 0.1786, 0, 0.7179], ["Se", "2a", 0.6748, 0, 0.2388], ["Se", "4b", 0.2477, 0.257, 0.9993], ["Se", "4b", 0.2557, 0.2514, 0.5007]], "relaxed_in": "r²SCAN+rVV10", "starting_structure": "a calculated one from the Alexandria database"}, "values": {"electronic_permittivity": null, "refractive_index": null, "principal_refractive_indices": null, "birefringence": null, "reflectance_below_the_gap": null, "electronic_polarisability_Å3_per_formula_unit": null, "electronic_permittivity_tensor": null, "born_charges_e": null}, "ground_state": {"method": "r²SCAN+rVV10", "program": "dft", "energy_above_hull_meV_per_atom": 30, "magnetic_order": "none"}, "notes_on_the_results": {"notes": ["Those differ slightly, which adds to the error of any difference between the runs, and can by itself fail a check.", "The numbers that follow are only as calculated, and are too unsure to count as results. The response to a field didn't converge with the k-points of our usual mesh, and no finer one was run.", "Electronic permittivity ε∞, with the ions held: 11.53 along b, and from 4.56 to 10.07 in the plane of a and c, with a mean of 8.72. Well below the gap and above the vibrations, the mean gives a refractive index of 2.953, and the birefringence is 1.259.", "Born charges in e, as means over directions: Ba1 +2.91, Ba2 +2.80, Te +0.81 (principal values −0.16, +1.13 and +1.48), Se1 −0.60 (principal values −1.00, −0.50 and −0.29), Se2 −1.76 (principal values −2.10, −1.80 and −1.40), Se3 −1.20 (principal values −2.33, −1.31 and +0.05).", "Where the gap without exact exchange is narrow or closed, as it is here, HSE06's electronic permittivity can be far off."]}, "run_times": {"this_property": ["HSE06 single point (8 atoms, 32 k-points): 21 s on 16 vCPUs (AMD EPYC).", "HSE06 DFPT permittivity and Born charges with their ground state (8 atoms, 32 k-points): 13 min on 16 vCPUs (Intel Xeon).", "r²SCAN DFPT permittivity and Born charges with their ground state (8 atoms, 32 k-points): 2.4 min on 16 vCPUs (Intel Xeon).", "r²SCAN DFPT permittivity and Born charges with their ground state (8 atoms, 180 k-points, 441-point k-mesh for the density and further k-points of its own for the field's response): 3.3 min on 16 vCPUs (AMD EPYC).", "Together these used 5.2 vCPU-hours."]}}